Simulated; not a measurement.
{"formula": "Sc4Co", "space_group": "I4_1/amd", "property": "orbital make-up of the electronic states", "method": {"name": "r²SCAN, with Löwdin's projections of the states", "program": "our DFT code", "known_error": "In our tests on 61 crystals, our DFT code and VASP agreed within 0.05 eV on a centre and 1 point on a share nine times in ten, but another choice of orbitals often changes a share by 10 to 60% of itself, and typically moves a centre by 0.1 eV, or by 0.3 for an early metal's d and 0.7 for a metal's p."}, "notes": ["Our DFT code projects the states on free atoms' orbitals, made orthogonal by Löwdin's method, and our own script averages over energy, so counts and shares are approximate.", "A shell's centre is the mean energy of the middle 80% of its filled states, over all its element's atoms, and its marks are the means around their 10% and 90% points. Its count includes its share of the bonds, so a formally empty shell has one too.", "Energies are from the Fermi level, and states are counted down to −12 eV, or −17 for Sc 3d. A shell may have gaps between its marks, so its centre is a mean and needn't be a level. Weight in a distant band can pull a mark far out, and the centre too.", "Densities of states are of both spins, and are converged to about 5%, except beside narrow peaks and in dips. Those at the Fermi level are averaged over about 0.1 eV, so beside a steep edge they take in its tail.", "The rest of the states lies in shells that aren't named, such as most elements' outer s, or in no orbital, as between the atoms. Most metals' empty p shells aren't projected on, so their neighbours' counts and shares take in part of that weight.", "The d shell of Sc is wide enough to take in part of the neighbours' states, so its weight in the filled states and at the Fermi level can be too high.", "The remaining notes are on the crystal's structure and ground state.", "Another structure of this formula, one from Alexandria in space group I4/m, lies 44 meV per atom below the crystal.", "r²SCAN puts the magnetic metals Cr, Fe and Co too low in energy beside many of their compounds, so one that has been made can seem unstable, most of all where that element is among its competing phases."], "caution": "The crystal's structure or ground state is in some doubt; see the notes after the results.", "structure": {"origin_choice": 2, "cell": {"a": 7.677, "c": 7.505}, "sites": [["Sc", "16h", 0, 0.0497, 0.207], ["Co", "4a", 0, 0.75, 0.125]], "relaxed_in": "r²SCAN", "starting_structure": "a calculated one from the Alexandria database"}, "values": {"filled_shells": {"Sc 3d": {"electrons_per_atom": 1.9, "centre_eV": -1.31, "lower_mark_eV": -2.6, "upper_mark_eV": -0.2}, "Co 3d": {"electrons_per_atom": 8.0, "centre_eV": -2.05, "lower_mark_eV": -2.5, "upper_mark_eV": -1.3}}, "states_at_the_fermi_level_per_eV_per_atom": 1.02, "mean_states_per_eV_per_atom_in_ranges_from_the_fermi_level": {"−1.5 to 0 eV": 0.91, "−0.3 to 0 eV": 0.86, "0 to 0.3 eV": 0.9, "0 to 1.5 eV": 1.23}, "shares_at_the_fermi_level_percent": {"Sc 3d": 75, "Co 3d": 5, "the rest": 20}, "states_at_the_fermi_level_per_eV_per_atom_of_its_element": {"Sc 3d": 0.95, "Co 3d": 0.28}}, "ground_state": {"method": "r²SCAN", "program": "our DFT code", "energy_above_hull_meV_per_atom": 59, "magnetic_order": "ferromagnetic", "kind_of_order_is_decided_in_this_method": false}, "notes_on_the_results": {"notes": ["Within 1.5 eV of the Fermi level the density of states, per eV and atom and averaged over about 0.1 eV, is highest (1.68) at +0.95 eV. Within 1.5 eV of the Fermi level it is lowest (0.65) at −0.70 eV.", "The remaining notes are on the crystal's structure and ground state.", "The magnetic order is undecided, since a rougher run with opposed spins, which are slight within the atomic spheres, ended near or below parallel spins and wasn't followed up. DFT often gives a metal weak moments that the real one lacks, so this one's may not be real."]}, "run_times": {"this_property": ["Our DFT code, r²SCAN single point with density of states (10 atoms, 7×7×7 k-mesh, 12×12×12 k-mesh for the density of states, spin-polarised): 71 s on 16 vCPUs (Intel Xeon)."]}}